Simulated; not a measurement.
{"formula": "HfTi12Sn3", "space_group": "Pmmm", "property": "orbital make-up of the electronic states", "method": {"name": "r²SCAN, with Löwdin's projections of the states", "program": "our DFT code", "known_error": "In our tests on 61 crystals, our DFT code and VASP agreed within 0.05 eV on a centre and 1 point on a share nine times in ten, but another choice of orbitals often changes a share by 10 to 60% of itself, and typically moves a centre by 0.1 eV, or by 0.3 for an early metal's d and 0.7 for a metal's p."}, "notes": ["Our DFT code projects the states on free atoms' orbitals, made orthogonal by Löwdin's method, and our own script averages over energy, so counts and shares are approximate.", "A shell's centre is the mean energy of the middle 80% of its filled states, over all its element's atoms, and its marks are the means around their 10% and 90% points. Its count includes its share of the bonds, so a formally empty shell has one too.", "Energies are from the Fermi level, and states are counted down to −17 eV. A shell may have gaps between its marks, so its centre is a mean and needn't be a level. Weight in a distant band can pull a mark far out, and the centre too.", "Densities of states are of both spins, and are converged to about 5%, except beside narrow peaks and in dips. Those at the Fermi level are averaged over about 0.1 eV, so beside a steep edge they take in its tail.", "The rest of the states lies in shells that aren't named, such as most elements' outer s, or in no orbital, as between the atoms. Most metals' empty p shells aren't projected on, so their neighbours' counts and shares take in part of that weight.", "These states are calculated without spin–orbit coupling, which would split Hf 5d and Sn 5p.", "The remaining notes are on the crystal's structure and ground state.", "r²SCAN can give a metal moments that are too large, or that the real one lacks, and can choose the wrong order."], "caution": "The crystal's structure or ground state is in some doubt; see the notes after the results.", "values": {"filled_shells": {"Hf 5d": {"electrons_per_atom": 3.3, "centre_eV": -1.2, "lower_mark_eV": -2.6, "upper_mark_eV": -0.3}, "Ti 3d": {"electrons_per_atom": 2.9, "centre_eV": -1.2, "lower_mark_eV": -3.1, "upper_mark_eV": -0.3}, "Sn 5s": {"electrons_per_atom": 1.4, "centre_eV": -8.28, "lower_mark_eV": -8.9, "upper_mark_eV": -5.8}, "Sn 5p": {"electrons_per_atom": 3.4, "centre_eV": -3.05, "lower_mark_eV": -4.6, "upper_mark_eV": -1.2}}, "states_at_the_fermi_level_per_eV_per_atom": 0.74, "mean_states_per_eV_per_atom_in_ranges_from_the_fermi_level": {"−1.5 to 0 eV": 1.29, "−0.3 to 0 eV": 1.04, "0 to 0.3 eV": 1.01, "0 to 1.5 eV": 1.0}, "shares_at_the_fermi_level_percent": {"Ti 3d": 82, "Hf 5d": 4, "Sn 5p": 3, "the rest": 10}, "states_at_the_fermi_level_per_eV_per_atom_of_its_element": {"Hf 5d": 0.46, "Ti 3d": 0.81, "Sn 5s": 0.014, "Sn 5p": 0.14}}, "structure": {"cell": {"a": 5.258, "b": 5.297, "c": 10.517}, "sites": [["Hf", "1a", 0, 0, 0], ["Ti", "2k", 0.249, 0.5, 0], ["Ti", "2l", 0.2528, 0.5, 0.5], ["Ti", "2s", 0.5, 0, 0.1313], ["Ti", "2s", 0.5, 0, 0.3788], ["Ti", "4u", 0, 0.252, 0.2473], ["Sn", "1c", 0, 0, 0.5], ["Sn", "2t", 0.5, 0.5, 0.2524]], "relaxed_in": "r²SCAN", "starting_structure": "a calculated one from the Alexandria database"}, "ground_state": {"method": "r²SCAN", "program": "our DFT code", "energy_above_hull_meV_per_atom": 49, "magnetic_order": "antiferromagnetic", "kind_of_order_is_decided_in_this_method": false}, "notes_on_the_results": {"notes": ["Within 1.5 eV of the Fermi level the density of states, per eV and atom and averaged over about 0.1 eV, is highest (1.68) at −0.55 eV. It stays above half of that from −1.68 to −0.08 eV, which reaches beyond those 1.5 eV. Within 1.5 eV of the Fermi level it is lowest (0.66) at +1.10 eV.", "The remaining notes are on the crystal's structure and ground state.", "The magnetic order is undecided, since the lowest states are too close to rank with confidence.", "In its magnetic order, a distortion shifts atoms by up to 0.02 Å, which is averaged out in the structure that is given."]}, "run_times": {"this_property": ["Our DFT code, r²SCAN single point with density of states (32 atoms, 112 k-points, 637-point k-mesh for the density of states, spin-polarised): 7.7 min on 16 vCPUs (Intel Xeon)."]}}